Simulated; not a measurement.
{"conductor": "TiN (rock salt)", "boundary": "Σ27 (115)[1-10] symmetric tilt boundary", "disorientation_deg": 31.6, "series": ["The resistance of grain boundaries in TiN (rock salt): symmetric tilt about [1-10]", "The resistance of the Σ27 (115)[1-10] symmetric tilt boundary in cubic conductors"], "method": "Landauer transmission at zero bias between two semi-infinite perfect crystals, from plane-wave PAW DFT in our DFT code, in r²SCAN, PBEsol and LAK (the meta-GGA of Lebeda, Aschebrock and Kümmel), all on one structure. The junction's potential comes from a slab of 118 atoms, with about 15 Å or more of each crystal, k-points that span 57 Å or more, Fermi–Dirac occupations at 300 K and no search for lower electronic states. Each crystal's potential comes from a bulk run of its own. The plane waves fade out smoothly around 510 eV in r²SCAN, 480 eV in PBEsol and 570 eV in LAK. The conductance per area, G, is averaged over the electrons' energies at 300 K, with the atoms at rest, and is summed over 431 inequivalent k-points in r²SCAN, which the program refined. With G₁ and G₂ the perfect crystals' ballistic conductances, the specific resistance is 1/G − (1/G₁ + 1/G₂)/2, a formula that takes the arriving electrons' directions to be randomised. 1 fΩ m² is 10⁻¹⁵ Ω m². In r²SCAN, PBEsol and LAK we left out the program's second self-consistent run, at 300 K and on refined k-points.", "structure_found_by": "The clean boundary is flat, ordered and at 0 K. 641 trials on interatomic potentials, ranked by the learned potential PET-MAD, proposed its forms, at the crystal's own composition. r²SCAN relaxed the best in a periodic bicrystal, whose boundaries are about 13 Å apart, and this is the lowest that ended soundly, or the simplest that ties with it. It was then set between two perfect crystals at r²SCAN's lattice, which were held at the offset of that bicrystal's grains, and r²SCAN relaxed the 19 Å between them again, in a slab with about 7 Å or more of each.", "tests": "On 15 ordered grain boundaries in 11 conductors, 25 Å of each crystal in the slab changed the resistance by at most 0.5%. Relaxing a region about 10 Å thicker around each of those boundaries changed its resistance by at most 2%. As a second code, SIESTA with TBtrans repeated 200 of our smaller ordered boundaries in PBEsol, on the same structures and by the same formula. Of those, 95 had a guest, and 183 were drawn at random. It gave no result on 2 more. Our DFT code's whole resistance differed from SIESTA's by a median 1.3%, and by at most 20%.", "lab_check": "We found no usable measurement of the resistance of a boundary or fault in such a compound. On elemental metals' clean boundaries this method missed its lab check, as in earlier studies, since real polycrystals resisted up to several times as much.", "doubts": ["Some of these results are doubtful; see the notes after them."], "results": {"r²SCAN": {"specific_resistance_fOhm_m2": 2.22, "conductance_per_fOhm_m2": 0.3261, "perfect_crystal's_ballistic_conductance_per_fOhm_m2": 1.18, "percent_of_channels_reflected": 72.4, "program's_estimate_of_the_k_sum's_error_in_the_conductance_percent": 0.7}, "PBEsol": {"specific_resistance_fOhm_m2": 2.16, "conductance_per_fOhm_m2": 0.3327, "perfect_crystal's_ballistic_conductance_per_fOhm_m2": 1.18, "percent_of_channels_reflected": 71.8, "program's_estimate_of_the_k_sum's_error_in_the_conductance_percent": 0.7}, "LAK": {"specific_resistance_fOhm_m2": 2.25, "conductance_per_fOhm_m2": 0.3231, "perfect_crystal's_ballistic_conductance_per_fOhm_m2": 1.19, "percent_of_channels_reflected": 72.8, "program's_estimate_of_the_k_sum's_error_in_the_conductance_percent": 0.7}}, "range_across_methods_as_percent_of_their_mean": 4.3, "resistivity_that_one_such_boundary_across_a_line_every_10_nm_would_add_uOhm_cm": {"r²SCAN": 22.2, "PBEsol": 21.6, "LAK": 22.5}, "copper_calculated_likewise": {"boundary": "Σ5 (210)[001] symmetric tilt boundary", "specific_resistance_fOhm_m2": {"r²SCAN": 0.142, "PBEsol": 0.14, "LAK": 0.146}, "this_boundary's_over_that": {"r²SCAN": 16, "PBEsol": 15, "LAK": 15}}, "the_boundary": {"about": "In r²SCAN, for the clean boundary in the periodic bicrystal. A bond joins unlike atoms within 2.64 Å. An atom is disturbed if its neighbours lie, as a root mean square, over a tenth of the shortest bond from their places in either grain.", "lattice_constants_A": [4.232, 4.232, 4.232], "energy_J_m2": 2.491, "excess_volume_A3_per_A2": 1.18, "repeat's_area_A2": 23.3, "the_boundary's_plane_is": "no mirror or glide plane", "disturbed_atoms_per_nm2": 51.6, "net_bonds_missing_per_nm2": 21.5, "shortest_distances_A": {"bicrystal": {"N–N": 2.82, "N–Ti": 1.87, "Ti–Ti": 2.86}, "bulk": {"N–N": 2.99, "N–Ti": 2.12, "Ti–Ti": 2.99}}}, "its_electrons": {"method": "r²SCAN", "percent_reflected_at_0.15_eV_below_the_Fermi_level_at_it_and_0.15_eV_above": [74, 72, 71], "least_and_most_Bader_charge_e": {"between_the_crystals": {"Ti": [1.59, 1.94], "N": [-1.91, -1.59]}, "in_the_lower_crystal": {"Ti": 1.83, "N": -1.83}}}, "structure": {"repeat_in_the_plane_A": [[2.9926, 0.0, 0.0], [1.4963, 7.775, 0.0]], "lower_crystal": {"fills_the_heights_below_A": 3.852, "vectors_A": [[-2.9926, 0.0, 0.0], [1.4963, -7.775, 0.0], [0.0, 2.8796, 0.8145]], "atoms_A": [["Ti", 2.244, 4.705, 4.056], ["N", 2.244, 7.008, 6.907]]}, "atoms_between_A": [["Ti", 2.244, 4.699, 4.068], ["N", 3.741, 6.147, 4.452], ["Ti", 2.244, 7.581, 4.871], ["N", 2.244, 1.247, 5.283], ["Ti", 0.748, 2.694, 5.681], ["N", 2.244, 4.127, 6.107], ["Ti", 3.741, 5.577, 6.483], ["N", 2.244, 7.007, 6.911], ["Ti", 2.244, 0.669, 7.306], ["N", 0.748, 2.115, 7.71], ["Ti", 2.244, 3.543, 8.145], ["N", 3.741, 4.995, 8.53], ["Ti", 2.244, 6.431, 8.968], ["N", 2.244, 0.096, 9.368], ["Ti", 0.748, 1.545, 9.728], ["N", 2.244, 2.977, 10.184], ["Ti", 3.741, 4.448, 10.553], ["N", 2.244, 5.888, 10.961], ["Ti", 3.741, 7.384, 11.353], ["N", 0.748, 0.948, 11.855], ["Ti", 2.244, 2.374, 12.104], ["N", 0.748, 3.788, 12.682], ["Ti", 2.244, 5.135, 12.893], ["N", 2.244, 5.26, 14.755], ["Ti", 0.748, 3.846, 15.056], ["N", 2.244, 2.402, 15.361], ["Ti", 0.748, 1.063, 15.959], ["N", 3.741, 7.415, 16.273], ["Ti", 2.244, 5.988, 16.544], ["N", 3.741, 4.506, 17.03], ["Ti", 2.244, 3.081, 17.449], ["N", 0.748, 1.622, 17.861], ["Ti", 2.244, 0.171, 18.332], ["N", 2.244, 6.526, 18.683], ["Ti", 3.741, 5.089, 19.065], ["N", 2.244, 3.654, 19.494], ["Ti", 0.748, 2.214, 19.884], ["N", 2.244, 0.771, 20.329], ["Ti", 2.244, 7.103, 20.747], ["N", 3.741, 5.659, 21.112], ["Ti", 2.244, 4.234, 21.542], ["N", 0.748, 2.784, 21.93], ["Ti", 2.244, 1.347, 22.342], ["N", 2.244, 7.684, 22.774]], "upper_crystal": {"fills_the_heights_above_A": 22.955, "vectors_A": [[2.9926, 0.0, 0.0], [-1.4963, 7.775, 0.0], [0.0, -2.8796, 0.8145]], "atoms_A": [["Ti", 2.244, 3.07, 17.457], ["N", 2.244, 0.767, 20.308]]}}, "notes_on_the_results": {"doubts": ["In the transmission's longer slab r²SCAN leaves a force of 0.17 eV/Å on a relaxed atom."]}, "run_times": ["r²SCAN relaxation between two leads, in our DFT code (78 atoms): 13 s on one H100.", "r²SCAN transmission in our DFT code (118 atoms): 614 s on 32 vCPUs (AMD EPYC).", "PBEsol transmission in our DFT code (118 atoms): 59 s on one H100.", "LAK transmission in our DFT code (118 atoms): 69 s on one H100."]}